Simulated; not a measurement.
{"formula": "Cs4Ge(P2Se6)2", "space_group": "Pca2_1", "property": "formation and cohesive energy", "units": {"formation energy": "eV per atom", "cohesive energy": "eV per atom"}, "notes": ["These energies are for 0 K, without zero-point motion, and without spin–orbit coupling unless their method names it.", "The starting structure is a measured one from the Crystallography Open Database, with 84 atoms in the primitive cell.", "A method without structure_from relaxed the crystal itself. Its time sums all of its runs on this crystal, with any search of magnetic orders. A method with structure_from starts from that ground state, whose runs its time leaves out, and so does one with relaxed_again_from, which then relaxes the crystal by its own method. Runs on elements and free atoms, which many crystals share, are mostly left out too. Machines differ, so like runs' times can differ severalfold. K-points are counted before symmetry."], "caution": "Some of these results are doubtful; see the notes after them.", "calculated": {"the local density approximation": [{"method": "LDA", "program": "our DFT code", "notes": ["Its PAW files were made for PBE, and in tests two programs' LDA formation energies typically differed by 0.01 eV per atom, and by 0.02 in oxides."], "values": {"formation energy": -0.56}, "vCPU_hours": 5.6, "longest_run": "Our DFT code, LDA single point with band energies (84 atoms, 6 k-points, bands at 48 k-points): 8.2 min on 16 vCPUs (Intel Xeon)"}], "GGAs": [{"method": "AM05", "program": "VASP 6.6.1", "caution": "Some of these results are doubtful; see the notes after them.", "values": {"formation energy": -0.584}}, {"method": "BLYP", "program": "our DFT code", "caution": "Some of these results are doubtful; see the notes after them.", "values": {"formation energy": -0.584}, "vCPU_hours": 3.9, "longest_run": "Our DFT code, BLYP relaxation (84 atoms, 6 k-points, 12 steps): 6.2 min on 16 vCPUs (AMD EPYC)"}, {"method": "PBE", "program": "VASP 6.6.1", "caution": "Some of these results are doubtful; see the notes after them.", "values": {"formation energy": -0.585}}, {"method": "PBE", "program": "our DFT code", "caution": "Some of these results are doubtful; see the notes after them.", "values": {"formation energy": -0.587}, "vCPU_hours": 4.6, "longest_run": "Our DFT code, PBE single point with band energies (84 atoms, 6 k-points, bands at 40 k-points): 7.1 min on 16 vCPUs (AMD EPYC)"}, {"method": "PBEsol", "program": "our DFT code", "caution": "Some of these results are doubtful; see the notes after them.", "values": {"formation energy": -0.562}, "vCPU_hours": 5.2, "longest_run": "Our DFT code, PBEsol single point with band energies (84 atoms, 6 k-points, bands at 49 k-points): 7.6 min on 16 vCPUs (Intel Xeon)"}, {"method": "PBEsol", "program": "VASP 6.6.1", "caution": "Some of these results are doubtful; see the notes after them.", "values": {"formation energy": -0.559}}, {"method": "revPBE", "program": "our DFT code", "caution": "Some of these results are doubtful; see the notes after them.", "values": {"formation energy": -0.572}, "vCPU_hours": 3.8, "longest_run": "Our DFT code, revPBE relaxation (84 atoms, 6 k-points, 12 steps): 5.1 min on 16 vCPUs (AMD EPYC)"}, {"method": "RPBE", "program": "our DFT code", "caution": "Some of these results are doubtful; see the notes after them.", "values": {"formation energy": -0.569}, "vCPU_hours": 4.3, "longest_run": "Our DFT code, RPBE relaxation (84 atoms, 6 k-points, 11 steps): 5.8 min on 16 vCPUs (AMD EPYC)"}], "GGAs with dispersion forces": [{"method": "BEEF-vdW", "program": "VASP 6.6.1", "values": {"formation energy": -0.601}}, {"method": "optB86b-vdW", "program": "VASP 6.6.1", "values": {"formation energy": -0.576}}, {"method": "optB88-vdW", "program": "VASP 6.6.1", "values": {"formation energy": -0.585}}, {"method": "PBE+D3", "program": "our DFT code", "values": {"formation energy": -0.561}, "vCPU_hours": 4.5, "longest_run": "Our DFT code, PBE+D3 single point with band energies (84 atoms, 6 k-points, bands at 48 k-points): 6.5 min on 16 vCPUs (AMD EPYC)"}, {"method": "rev-vdW-DF2", "program": "VASP 6.6.1", "values": {"formation energy": -0.562}}, {"method": "revPBE+D3", "program": "our DFT code", "values": {"formation energy": -0.53}, "vCPU_hours": 4.8, "longest_run": "Our DFT code, revPBE+D3 single point with band energies (84 atoms, 6 k-points, bands at 48 k-points): 8.2 min on 16 vCPUs (Intel Xeon)"}, {"method": "rVV10", "program": "VASP 6.6.1", "values": {"formation energy": -0.552}}, {"method": "vdW-DF-cx", "program": "VASP 6.6.1", "values": {"formation energy": -0.567}}, {"method": "vdW-DF2", "program": "VASP 6.6.1", "values": {"formation energy": -0.566}}, {"method": "vdW-DF3-opt2", "program": "VASP 6.6.1", "values": {"formation energy": -0.558}}], "meta-GGAs": [{"method": "LAK", "program": "VASP 6.6.1", "values": {"formation energy": -0.673}}, {"method": "r²SCAN", "program": "our DFT code", "values": {"formation energy": -0.696, "cohesive energy": 3.1}, "vCPU_hours": 4.4, "longest_run": "Our DFT code, r²SCAN single point with band energies (84 atoms, 6 k-points, bands at 48 k-points): 8.2 min on 16 vCPUs (Intel Xeon)"}, {"method": "r²SCAN", "program": "VASP 6.6.1", "values": {"formation energy": -0.694, "cohesive energy": 3.1}}, {"method": "r²SCAN+D3", "program": "our DFT code", "values": {"formation energy": -0.69}, "vCPU_hours": 4.2, "longest_run": "Our DFT code, r²SCAN+D3 single point with band energies (84 atoms, 6 k-points, bands at 48 k-points): 4.9 min on 16 vCPUs (AMD EPYC)"}, {"method": "r²SCAN+D4", "program": "our DFT code", "values": {"formation energy": -0.678}, "vCPU_hours": 5.6, "longest_run": "Our DFT code, r²SCAN+D4 single point with band energies (84 atoms, 6 k-points, bands at 48 k-points): 8.0 min on 16 vCPUs (Intel Xeon)"}, {"method": "r²SCAN+rVV10", "program": "our DFT code", "values": {"formation energy": -0.692, "cohesive energy": 3.25}, "vCPU_hours": 3.5, "longest_run": "Our DFT code, r²SCAN+rVV10 single point with band energies (84 atoms, 6 k-points, bands at 48 k-points): 5.4 min on 16 vCPUs (AMD EPYC)"}, {"method": "r²SCAN-L", "program": "VASP 6.6.1", "notes": ["In our tests this functional took one or more elements, which it isn't run on, to energies that seem too low by over 0.1 eV per atom. A compound could do the same."], "values": {"formation energy": -0.65}}], "hybrid functionals": [{"method": "B3LYP", "program": "our DFT code", "caution": "Some of these results are doubtful; see the notes after them.", "values": {"formation energy": -0.658}, "vCPU_hours": 12, "longest_run": "Our DFT code, B3LYP relaxation (84 atoms, 2 k-points, 10 steps): 5.9 min on 32 vCPUs (AMD EPYC)"}, {"method": "HSE06", "program": "our DFT code", "caution": "Some of these results are doubtful; see the notes after them.", "values": {"formation energy": -0.657}, "vCPU_hours": 11, "longest_run": "Our DFT code, r²SCAN single point with band energies (84 atoms, 6 k-points, bands at 40 k-points): 13 min on 16 vCPUs (Intel Xeon)"}, {"method": "HSE06+D3", "program": "our DFT code", "values": {"formation energy": -0.671}, "vCPU_hours": 11, "longest_run": "Our DFT code, r²SCAN+rVV10 single point with band energies (84 atoms, 6 k-points, bands at 48 k-points): 7.0 min on 16 vCPUs (AMD EPYC)"}, {"method": "HSEsol", "program": "our DFT code", "values": {"formation energy": -0.656}, "vCPU_hours": 91, "longest_run": "Our DFT code, HSEsol relaxation (84 atoms, 2 k-points, 12 steps): 1.9 h on 32 vCPUs (AMD EPYC)"}, {"method": "PBE0", "program": "our DFT code", "caution": "Some of these results are doubtful; see the notes after them.", "values": {"formation energy": -0.666}, "vCPU_hours": 14, "longest_run": "Our DFT code, PBE0 relaxation (84 atoms, 2 k-points, 9 steps): 10 min on 32 vCPUs (AMD EPYC)"}, {"method": "r²SCAN0", "program": "our DFT code", "values": {"formation energy": -0.734}, "vCPU_hours": 15, "longest_run": "Our DFT code, r²SCAN0 single point with band energies (84 atoms, 4 k-points, bands at 1 k-point): 12 min on 32 vCPUs (AMD EPYC)"}, {"method": "r²SCANh", "program": "our DFT code", "values": {"formation energy": -0.713}, "vCPU_hours": 10, "longest_run": "Our DFT code, r²SCAN single point with band energies (84 atoms, 6 k-points, bands at 48 k-points): 7.3 min on 16 vCPUs (Intel Xeon)"}]}, "without_a_value": [{"methods": ["SCAN in VASP", "MS2 in VASP"], "why": "It gave no result. VASP ran short of memory."}, {"methods": ["HSE06 in VASP"], "why": "Our set-up doesn't run it: That cell is over our size limit for HSE06, which counts the cell's volume and its electrons."}, {"methods": ["r²SCAN in ABINIT"], "why": "It gave no result. The electrons did not reach self-consistency."}, {"methods": ["revTPSS in VASP"], "why": "It gave no result. It was stopped before it finished."}, {"methods": ["OFR2 in VASP"], "why": "Our set-up doesn't run it."}], "notes_on_the_results": {"notes_on_several_methods": [{"methods": "all", "note": "Its formation energy is from bcc Cs (space group Im-3m), Ge (space group Fd-3m), black P (space group Cmce; measured enthalpies usually start from red P or else from white P, which lies higher) and trigonal Se (space group P3_121)."}, {"methods": ["AM05", "BLYP", "PBE", "PBEsol", "revPBE", "RPBE", "B3LYP", "HSE06", "PBE0"], "note": "Its relaxation moved far from the starting structure, so its bonding may differ from the real crystal's."}]}}